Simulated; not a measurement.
{"formula": "TiRhIr6", "space_group": "Fm-3m", "property": "plasma frequency and Fermi velocity", "method": {"name": "r²SCAN", "program": "The DFT code and BoltzTraP2 26.3.1", "known_error": "In our tests on 28 metals, its plasma frequencies missed the measured ones by 13% in the median and were mostly too high, most of all in the magnets Fe and FeSn, at 1.7 and 2.6 times the measured."}, "notes": ["BoltzTraP2 interpolated the bands from 72 irreducible k-points. The sums over the Fermi surface are at 300 K, without spin–orbit coupling. The plasma frequency is Drude's, unscreened. All electrons are taken to have one mean free path λ, which isn't calculated. Correlations that make electrons heavier are left out."], "structure": {"cell": {"a": 7.685}, "sites": [["Ti", "4a", 0, 0, 0], ["Rh", "4b", 0.5, 0.5, 0.5], ["Ir", "24d", 0, 0.25, 0.25]], "relaxed_in": "r²SCAN", "starting_structure": "a calculated one from the Open Quantum Materials Database"}, "values": {"plasma_frequency_eV": 6.72, "rms_fermi_velocity_1e5_m_per_s": 6.04, "resistivity_times_mean_free_path_1e-16_ohm_m2": 7.46}, "ground_state": {"method": "r²SCAN", "program": "dft", "energy_above_hull_meV_per_atom": 9, "magnetic_order": "none"}, "notes_on_the_results": {"notes": ["On their own k-mesh, these sums have 0.67 states per eV and atom at the Fermi level."]}, "run_times": {"this_property": ["r²SCAN single point with band energies, 2 runs (8 atoms, 7×7×7 k-mesh): 9 s (bands at 35 k-points) and 10 s (bands at 72 k-points) on 4 vCPUs (AMD EPYC).", "r²SCAN single point with band energies (8 atoms, 7×7×7 k-mesh, bands at 320 k-points): 12 s on 16 vCPUs (AMD EPYC).", "BoltzTraP2, band interpolation and Boltzmann transport, 2 runs (8 atoms, 13 bands): 12 s (35 irreducible k-points) and 14 s (72 irreducible k-points) on 4 vCPUs (AMD EPYC).", "Together these used 6.2 vCPU-minutes."]}}